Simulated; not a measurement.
{"formula": "Sc2ZnSi2", "space_group": "P4/mbm", "property": "optical response and colour of a metal", "method": {"name": "r²SCAN", "program": "dft", "known_error": "In our tests on 21 metals, its reflectance near 633 nm missed the measured one by 4 percentage points in the median, but by 19 to 28 in copper, TiN and AuAl₂, and in an earlier test by 38 in VN."}, "notes": ["The spectrum is that of independent particles, without local fields or spin–orbit coupling. The free electrons' damping isn't calculated, but taken as 0.1 eV. The transitions between bands are smeared by 0.1 eV, and their lifetimes, which would smooth peaks and dips, are left out.", "A reflectance is a flat surface's at normal incidence, and the colour is that of its mirror reflection in daylight. They and ε are means over polarisations. The film is free-standing and has that mean ε, and the sunlight is AM1.5G. The sphere is far smaller than the wavelength, and a value for a range is a mean over photon energy. The dip is the lowest clear local minimum from 390 to 750 nm, and its place is only rough.", "The lowest plasmon is taken as the first energy at which ε₁ rises through zero with an ε₂ under 2, or under 5 if that zero is sharp. The strongest peak of energy loss can lie far higher. Over 8 eV ε₁ often grazes zero, so the plasmon can be many eV wide, and another zero could have counted. Its energy hasn't been tested against measurement."], "structure": {"cell": {"a": 6.543, "c": 4.017}, "sites": [["Sc", "4g", 0.1749, 0.6749, 0], ["Zn", "2b", 0, 0, 0.5], ["Si", "4h", 0.3745, 0.8745, 0.5]], "relaxed_in": "r²SCAN", "starting_structure": "a calculated one from the Open Quantum Materials Database"}, "values": {"unscreened_plasma_energy_of_free_electrons_eV": 3.0, "least_unscreened_plasma_energy_over_polarisations_eV": 2.67, "polarisation_of_plasmon_and_onset": "across c", "lowest_plasmon_eV": 16.11, "interband_onset_eV": null, "reflectance_percent": {"450 nm": 51, "550 nm": 46, "633 nm": 47, "650 nm": 47}, "permittivity_at_633_nm": {"ε1": 6.0, "ε2": 18}, "dip_in_reflectance": {"wavelength_nm": 570, "reflectance_percent": 46}, "interband_ε2": {"0.5 eV": 53, "0.75 eV": 39, "1 eV": 32, "1.25 eV": 26, "1.5 eV": 20, "2 eV": 17, "3 eV": 16, "5 eV": 11}, "colour_CIELAB": {"L*": 74, "a*": 1, "b*": -4, "C*": 4}, "sunlight_absorbed_by_an_opaque_piece_percent": 47, "daylight_through_a_10_nm_film_percent": 24, "width_of_hyperbolic_range_eV": 0.0, "absorption_of_a_small_sphere_in_water_um2_per_um3": {"400 to 700 nm": 12, "700 to 1350 nm": 5.8}, "mean_interband_ε2_from_800_to_2500_nm": 32}, "ground_state": {"method": "r²SCAN", "program": "dft", "energy_above_hull_meV_per_atom": 5, "magnetic_order": "none"}, "notes_on_the_results": {"notes": ["The free electrons' plasma energy is 3.00 eV (3.1 across c and 2.7 along c). The plasmon is given for light polarised across c, where the crystal conducts best. That polarisation's ε₁ first rises through zero at 0.38 eV, but with an ε₂ of 72 that is too damped to count as a plasmon. The lowest zero that is sharp, or has little loss, is the plasmon at 16.11 eV.", "For light polarised across c, the ε₂ of the transitions between bands is already over 1 at 0.3 eV, the lowest energy that is looked at, so no onset is given. A clear window, in which it stays under 1 just above the plasmon, is looked for only where the plasmon lies under 5 eV.", "At 633 nm, depending on the polarisation, it reflects 49% across c and 44% along c, a contrast of 4 points by the unrounded values.", "The absorption of a small sphere of it in water has no strong, clear peak between 0.5 and 5 eV, but rises to 51 μm² per μm³ by 5 eV. The sphere's plasmon needs ε₁ near −3.5 and a small ε₂.", "From 3.65 eV to 4.72 eV, ε₁ is negative for one polarisation and positive for another, and that is the widest of several such stretches. But to count as hyperbolic it has to be larger in size than ε₂ in both, and no such range is 0.05 eV wide. Within that stretch it comes nearest at 3.88 eV, where ε is −1.9 + 12i across c and 1.9 + 12i along c."]}, "run_times": {"this_property": ["r²SCAN single point with independent-particle optics (10 atoms, 350 k-points, 72 empty bands): 16 min on 4 vCPUs (AMD EPYC)."]}}